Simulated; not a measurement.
{"formula": "MnTi4(PO4)6", "space_group": "R-3", "property": "surface energy and band edges", "of": {"face": "(0 1 -1 2)", "terminations": ["Mn, with 2 O at 0.17 Å beneath it as cut", "2 O, with O at 0.92 Å beneath it as cut"]}, "method": {"name": "r²SCAN+U (U = 1.7 eV on Mn and 1.4 eV on Ti) on a slab", "program": "dft"}, "notes": ["The cut breaks 5.4 Ti–O (1.91 to 2.05 Å) and 4.1 Mn–O (2.24 Å) bonds per nm², for the two new faces together.", "The slab's two sides differ, so its energy and stress are their means, and any pair of numbers is in the order of the terminations.", "With a U, the d or f electrons at a face may have several states, and no other was sought.", "The slab is bare and stoichiometric. A learned potential (PET-OMat) chose its cut.", "The remaining notes are on the crystal's structure and ground state.", "In our tests on oxides of divalent Mn or Ni, the gap in r²SCAN with a U was mostly too narrow, by up to 1.8 eV.", "r²SCAN+U can choose the wrong magnetic order, or give one to a crystal that really has none."], "caution": "Some of these results are doubtful; see the notes after them.", "values": {"mean_surface_energy_J_per_m2": null, "ionisation_energy_eV": null, "electron_affinity_eV": null}, "structure": {"cell": {"a": 8.574, "c": 21.021}, "sites": [["Mn", "3a", 0, 0, 0], ["Ti", "6c", 0, 0, 0.1468], ["Ti", "6c", 0, 0, 0.3658], ["P", "18f", 0.0063, 0.2906, 0.7469], ["O", "18f", 0.0078, 0.1905, 0.8077], ["O", "18f", 0.0217, 0.1963, 0.6884], ["O", "18f", 0.0202, 0.8373, 0.9202], ["O", "18f", 0.0322, 0.2, 0.4158]], "relaxed_in": "r²SCAN+U (U = 1.7 eV on Mn and 1.4 eV on Ti)", "starting_structure": "a calculated one from the Materials Project", "slab": {"atoms": 105, "thickness_A": 18.2, "surface_cell": {"a": 8.57, "b": 8.58, "gamma": 90.0}}}, "ground_state": {"method": "r²SCAN+U", "program": "dft", "energy_above_hull_meV_per_atom": 0, "magnetic_order": "ferromagnetic", "kind_of_order_is_decided_in_this_method": false}, "notes_on_the_results": {"notes": ["As cut, the slab has an electric field inside, from a polar cut or from charge that passes between its sides, and it wasn't relaxed. Another termination of this face needn't have one. Such a field tilts a slab's levels, and makes its energy depend on its thickness. So its figures are unreliable, and none is given as a value.", "The remaining notes are on the crystal's structure and ground state.", "The magnetic order is undecided, since the lowest states are too close to rank with confidence. The spins lie 8.6 Å or more apart and hardly couple, so they would be paramagnetic at all but the lowest temperatures.", "The gap depends on the order: in r²SCAN+U and on the same k-points, another state, with opposed spins and no net moment, has a gap that is 0.08 eV wider."], "on_the_method": {"known_error": "None applies, since it gives no value."}}, "run_times": {"this_property": ["The learned potential PET-OMat, first guess at the structure, which DFT may not use (35 atoms): 15 s on 4 vCPUs (AMD EPYC).", "The learned potential PET-OMat, screening and relaxations of candidate slabs, 6 runs: from 11 s (at most 96 atoms) to 31 min (at most 200 atoms, 12 faces) on 16 vCPUs, summing to 53 min.", "r²SCAN+U relaxation in a fixed cell, 5 runs (spin-polarised, cell with vacuum): from 44 s (70 atoms, 4 k-points, 6 steps) to 3.6 min (140 atoms, 2 k-points, 7 steps) on 16 vCPUs, summing to 10 min.", "r²SCAN+U single point, 13 runs (spin-polarised): from 19 s (70 atoms, 4 k-points, cell with vacuum) to 5.5 min (105 atoms, 9 k-points, cell with vacuum) on 16 vCPUs (AMD EPYC), summing to 18 min.", "r²SCAN+U single point (105 atoms, 49 k-points, spin-polarised, cell with vacuum): 11 min on 32 vCPUs (AMD EPYC).", "r²SCAN+U single point with band energies, 2 runs (105 atoms, bands at 8 k-points, spin-polarised, cell with vacuum): 76 s (9 k-points) and 93 s (16 k-points) on 16 vCPUs (AMD EPYC).", "r²SCAN+U single point with band energies (35 atoms, 16 k-points, bands at 1 k-point, spin-polarised): 26 s on 4 vCPUs (AMD EPYC).", "HSE06 single point with band energies (35 atoms, 16 k-points, bands at 3 k-points, spin-polarised): 77 s on 16 vCPUs (AMD EPYC).", "HSE06 single point, 3 runs (70 atoms, 4 k-points, spin-polarised, cell with vacuum): 2.8 to 3.1 min each on 16 vCPUs (AMD EPYC), summing to 8.8 min.", "r²SCAN+U relaxation in a fixed cell, 2 runs (4 k-points, spin-polarised, cell with vacuum): 1.8 min (105 atoms, 9 steps) and 2.6 min (70 atoms, 23 steps) on 16 vCPUs (AMD EPYC).", "r²SCAN+U single point, 3 runs (spin-polarised, cell with vacuum): from 35 s (70 atoms, 4 k-points) to 96 s (105 atoms, 9 k-points) on 16 vCPUs (AMD EPYC), summing to 3.0 min.", "r²SCAN+U single point with band energies (105 atoms, 9 k-points, bands at 20 k-points, spin-polarised, cell with vacuum): 3.0 min on 16 vCPUs (AMD EPYC).", "Together these used 34 vCPU-hours.", "These runs were for 5 cuts of its faces together."]}}